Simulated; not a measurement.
{"formula": "LaAlGe", "space_group": "I4_1md", "property": "dilute substitutional solute", "of": {"solute": "As"}, "method": {"name": "r²SCAN supercell, relaxed in a fixed cell and corrected for its strain", "program": "dft", "known_error": "In pure non-magnetic metals, plain r²SCAN missed 22 measured heats of solution by 0.13 eV on average and up to 0.5, 32 changes of volume by 0.6 Å³ and up to 3.8, with transition metals' the worst, and 18 bindings with a vacancy by 0.07 eV and up to 0.2, and all three heats at saturation were 0.3 to 0.7 eV too high; no compound was checked."}, "notes": ["One atom of As took the place of one of Ge or Al or La in a supercell of 54 atoms that repeats every 11.9 Å, and the atoms were relaxed in the fixed cell. Each of three unlike sites was calculated."], "values": {"replaces": "Ge", "heat_of_solution_from_its_element_eV": -1.39, "chemical_potential_of_the_replaced_atom_for_that_heat_from_its_element_eV": -1.18, "heat_of_solution_at_saturation_eV": 1.06, "change_of_volume_Å3_per_solute_atom": 0.3}, "structure": {"cell": {"a": 4.377, "c": 14.759}, "sites": [["La", "4a", 0, 0, 0], ["Al", "4a", 0, 0, 0.4167], ["Ge", "4a", 0, 0, 0.5837]], "relaxed_in": "r²SCAN", "starting_structure": "a measured one from the Crystallography Open Database"}, "ground_state": {"method": "r²SCAN", "program": "dft", "energy_above_hull_meV_per_atom": 0, "magnetic_order": "none"}, "notes_on_the_results": {"notes": ["Its heat of solution on Ge is −1.39 eV, counted from black As (space group Cmce, not its usual form), so dissolving it gives off heat. That is for the growth of the host that favours the solute most, with a chemical potential, counted from the element at 0 K, of −1.18 eV for Ge, in equilibrium with solid La₃Al₂Ge₂ from our own calculations and solid LaAl₂ from the Materials Project. The heat would be −0.32 eV on Al and 1.40 eV on La, in the growth that favours each. So those differences needn't be site preferences. The As prefers the site of Ge to that of Al by 1.19 eV where the host is grown poorest in Ge, the site of Ge to that of Al by 0.61 eV where it is poorest in Al, and the site of Ge to that of Al by 0.74 eV where it is poorest in La. At saturation the heat on Ge is 1.06 eV, with chemical potentials, counted from the elements at 0 K, of −1.60 eV for As and −0.34 eV for Ge, in equilibrium with elemental Al and solid LaAs from the Materials Project. The higher the heat at saturation, the less dissolves.", "With the As on Ge, relaxing moves the nearest atoms: 3 Al by 0.03 Å outwards. The As stays on the site, and as nearest neighbours has 3 Al at 2.49 to 2.55 Å. By the cell's stress and the host's bulk modulus, each atom of As would swell the crystal by 0.3 Å³, or 1% of a mean atom's volume. This state has no moments, and no run started with one on the solute.", "On Al the As would change the volume by +5.5 Å³, and has 3 Ge at 2.54 to 2.68 Å. On La it would change the volume by −0.5 Å³, ends 1.35 Å off the site, and has 2 Al at 2.52 Å.", "No site between the atoms was calculated. Each cell was relaxed again after the As had been pushed 0.3 Å off its place, so that no symmetry could hold it. That gained no more than 0.02 eV. A lower form may still have been missed. Zero-point motion and the entropy of vibrations are left out."]}, "run_times": {"this_property": ["Choice of a supercell: 2 s on 16 vCPUs (AMD EPYC).", "r²SCAN single point, 3 runs (6 atoms, 1,125 k-points): 16 to 19 s each on 4 vCPUs (AMD EPYC), summing to 51 s.", "r²SCAN single point, 3 runs (54 atoms, 5×5×5 k-mesh): 92 s to 1.9 min each on 16 vCPUs (AMD EPYC), summing to 5.0 min.", "r²SCAN relaxation in a fixed cell, 9 runs (54 atoms, 16 k-points): from 28 s (4 steps) to 93 s (12 steps) on 16 vCPUs (AMD EPYC), summing to 7.7 min.", "Together these used 3.5 vCPU-hours.", "Its runs, timed or not, include those on the perfect crystal, but not any shared ones behind its elements' energies and its competing phases."]}}